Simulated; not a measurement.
{"formula": "LaMg4Zn", "space_group": "P-62m", "property": "relaxed structure and formation energy", "method": {"name": "r²SCAN", "program": "dft", "known_error": "On alloys and other crystals with few anions or none in our tests, it missed measured formation enthalpies by 0.05 eV per atom and volumes by 1.5% on average. Its competing phases and elements may have used any of our builds. Put on one zero, their energies agreed within 0.13 meV per atom in nine of ten, but about one magnetic run in fifty ended in another state."}, "notes": ["A learned potential took the relaxation's first steps, and DFT finished it. No distortion of lower symmetry was looked for, except any that an order of spins or orbitals brings, so the crystal may be unstable against one.", "The hull is built from a list of measured and predicted phases of these elements, in the same method. Most of those were relaxed by a learned potential and then loosely by DFT, which in a few left the potential's cell as it was.", "The states at the Fermi level are averaged over about 0.1 eV.", "A label such as Mg1 counts that element's sites, in the structure's order.", "The formation energy is relative to double hcp La, hcp Mg and hcp Zn."], "values": {"formation_energy_eV_per_atom": -0.179, "energy_above_hull_meV_per_atom": 2, "cohesive_energy_eV_per_atom": 2.22, "band_gap_eV": 0.0, "states_at_fermi_level_per_eV_per_atom": 0.38, "unenhanced_sommerfeld_coefficient_mJ_per_K2_per_mol_of_atoms": 0.9, "density_g_per_cm3": 3.49, "volume_Å3_per_atom": 23.92, "magnetic_order": "none", "dimensions_of_bonding": 3, "is_polar": false, "nearest_neighbours_Å": {"Mg–Zn": 2.68, "La–Zn": 3.15}, "neighbours": {"La": "2 Zn at 3.15 Å and 13 Mg at 3.36 to 3.66 Å", "Mg1": "1 Zn at 2.68 Å, 8 Mg (4 at 3.13 and 4 at 3.31 Å) and 3 La (1 at 3.49 and 2 at 3.66 Å)", "Mg2": "2 Zn at 2.90 Å, 8 Mg (2 at 3.00, 2 at 3.15 and 4 at 3.31 Å) and 2 La at 3.36 Å [distorted cuboctahedron]", "Mg3": "2 Zn at 2.93 Å, 6 Mg at 3.09 to 3.26 Å and 4 La (2 at 3.57 and 2 at 3.61 Å)", "Zn1": "9 Mg (3 at 2.68 and 6 at 2.90 Å)", "Zn2": "6 Mg at 2.93 Å and 3 La at 3.15 Å"}, "lowest_mixture_of_other_formulas": [{"formula": "La2Mg17", "space_group": "P6_3/mmc", "share_of_atoms": 0.576, "formation_energy_eV_per_atom": -0.093, "structure_is_from": "the Materials Project"}, {"formula": "LaMgZn2", "space_group": "Fm-3m", "share_of_atoms": 0.333, "formation_energy_eV_per_atom": -0.341, "structure_is_from": "the Materials Project"}, {"formula": "LaMg3", "space_group": "Fm-3m", "share_of_atoms": 0.091, "formation_energy_eV_per_atom": -0.152, "structure_is_from": "the Materials Project"}], "energy_above_that_mixture_meV_per_atom": 2}, "structure": {"cell": {"a": 10.342, "c": 4.647}, "sites": [["La", "3f", 0.4026, 0, 0], ["Mg", "3f", 0.7405, 0, 0], ["Mg", "3g", 0.1674, 0, 0.5], ["Mg", "6k", 0.1819, 0.7033, 0.5], ["Zn", "1a", 0, 0, 0], ["Zn", "2c", "1/3", "2/3", 0]], "relaxed_in": "r²SCAN", "before_relaxation": {"source": "a guess, made by putting other elements into another crystal's structure, and relaxing or resizing it with learned potentials", "space_group": "P-62m", "cell": {"a": 10.331, "c": 4.61}, "sites": [["La", "3f", 0.4028, 0, 0], ["Mg", "3f", 0.7392, 0, 0], ["Mg", "3g", 0.1674, 0, 0.5], ["Mg", "6k", 0.1805, 0.7024, 0.5], ["Zn", "1a", 0, 0, 0], ["Zn", "2c", "1/3", "2/3", 0]]}}, "notes_on_the_results": {"notes": ["Learned potentials relaxed some other structures of this formula and put them higher, and DFT didn't calculate them, so one may still be lower. The nearest is in space group Pmma, and is estimated to lie about 30 meV per atom higher.", "The relaxed crystal is itself among the listed phases, one built by analogy with a form of LaMg₄Cu.", "No lower state came from starting with parallel or opposed spins."]}, "run_times": {"relaxation_and_ground_state": ["The learned potential PET-MAD, first guess at the structure, which DFT may not use (18 atoms): 11 s on 4 vCPUs (AMD EPYC).", "r²SCAN single point, 2 runs (18 atoms): 25 s (128 k-points, light settings) and 44 s (45 k-points, spin-polarised) on 4 vCPUs (AMD EPYC).", "r²SCAN single point, 9 runs: from 14 s (18 atoms, 275 k-points) to 41 s (36 atoms, 64 k-points, spin-polarised, light settings) on 16 vCPUs (AMD EPYC), summing to 3.9 min.", "r²SCAN relaxation (18 atoms, 128 k-points, 5 steps): 17 s on 16 vCPUs (AMD EPYC).", "r²SCAN single point with band energies (18 atoms, 144 k-points, bands at 84 k-points): 25 s on 16 vCPUs (AMD EPYC).", "Together these used 79 vCPU-minutes."]}}